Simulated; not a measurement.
{"material": "amorphous SiO₂/largely crystalline HfO₂ with an oxide layer of 50% Ba and 50% Th", "family": "dipole layers between amorphous silica and largely crystalline hafnia", "design": {"dopant": "Ba", "codopant": "Th", "share": 50}, "added_cations_1e14_per_cm2": {"Ba": 3.63, "Th": 3.63}, "method": "Learned potentials made this structure. NEP89 quenched the two films, and PET-MAD relaxed them, and then, with every mass set to 25 u, melted the middle of the stack at 5000 K, held it at 3200 K for 4.5 ps, cooled it to 1400 K in 9 ps and then to 100 K, and relaxed it. r²SCAN at 500 eV (PAW, Γ point, dipole correction) then relaxed it for up to 12 steps, towards 0.12 eV/Å. Atoms tagged 0 stayed where the potentials put them, and those tagged 2 moved as one body. The undoped stacks' and crystalline oxides' values were calculated beforehand in the DFT code, with the same PAW files. A threshold shift is the vacuum step of a blank, which is the same stack with a layer of HfO₂, less this stack's.", "check_against_measurements": "This method missed its check: for six elements, differences between mean shifts were 0.32 V off, where 0.25 was allowed and predicting no change gives 0.44. That supports a large change's direction, and not its size. The other quantities are unchecked. No measured shift was compared for Ba. No measured shift was compared for Th.", "limits": "There is no silicon channel, gate metal or fixed charge, and the layer was put at the interface by hand. The potentials have no explicit long-range electrostatics. PET-MAD's energies favour large dipoles more than r²SCAN's do, so it probably exaggerates differences between layers. The slab's free faces can set its gap. The melt's height is fixed by an assumed volume for each oxide, which the added thickness mostly repeats.", "note": "This is one small glass. Its step scatters from glass to glass by 0.6 to 1.2 V, depending on the layer, so only the mean of many is a prediction. A state's shares are as the DFT code divides it among the atoms, and another division would give other shares.", "zero_of_the_shifts": "The blank only adds HfO₂ to HfO₂, which should shift nothing, yet its vacuum step lies 0.26 ± 0.05 V from that of the stack with no layer, for an unknown cause. So the zero of these shifts is unsure by about that much, and those from the blank were mostly more negative than the measured ones.", "threshold_shift_of_all_cells_V": {"mean": -1.018, "standard_error": 0.074, "cells": 128, "mean_from_the_stack_with_no_layer": -0.753}, "r2SCAN": {"vacuum_step_hafnia_less_silica_eV": -0.356, "slab_gap_eV": 4.113, "highest_filled_state_shares": {"Si": 0.0, "O": 0.95, "Hf": 0.04, "Th": 0.0, "Ba": 0.0}, "lowest_empty_state_shares": {"Si": 0.03, "O": 0.52, "Hf": 0.07, "Th": 0.25, "Ba": 0.13}, "threshold_shift_V": -1.117, "largest_force_left_eV_per_angstrom": 0.096, "dopants": {"Ba": {"effective_coordination_number": 6.23, "oxygen_bond_angstrom": 2.787, "share_of_its_oxygens_on_Si": 0.48, "share_of_its_oxygens_on_Hf": 0.6}, "Th": {"effective_coordination_number": 5.84, "oxygen_bond_angstrom": 2.336, "share_of_its_oxygens_on_Si": 0.24, "share_of_its_oxygens_on_Hf": 0.76}}, "Si_O_Si_bridges": 43, "oxygens_on_one_Si": 10, "O_O_bonds": 0}, "structure_from_the_learned_potentials": {"cell_angstrom": [10.5, 10.5, 30.0], "elements": "Si Si O O O O O Si O O Si O O O Si O O O Si O O Si Si O O O O Si O O O O Si O Si O Si O Si O O O O O Si O Si Si Si O O Si Si O O O O O O Si O O O O O Si O Si Si O Si O O O O Hf O Hf Hf Hf O O O O O O Hf Hf Hf O O O Hf Hf Hf O O O O O Hf O O O O Hf Hf O O Hf O Hf O O O Hf Hf O O O Hf Hf O O Hf O Hf Hf O Hf O Hf O O O O O O O O O O O O Th O O Th Ba Th O Th O O O O O O Ba Ba O Ba O O", "tags": "00011101010000001100100100011011000111101101111110000000010110110001011022212212211211211212211211212222111122221212121212111122212211111111222211111111111111111111", "positions_angstrom": [[7.484, 8.54, 6.433], [7.099, 0.85, 6.422], [1.597, 6.34, 6.091], [1.047, 2.69, 14.144], [5.416, 4.669, 12.397], [0.168, 8.505, 11.16], [4.735, 9.194, 9.1], [1.659, 7.924, 11.352], [6.748, 2.186, 5.556], [10.358, 0.64, 11.403], [2.865, 2.581, 6.558], [6.34, 3.605, 7.666], [8.898, 7.745, 6.48], [1.711, 3.65, 6.122], [1.023, 4.974, 6.733], [5.766, 0.5, 7.322], [1.296, 5.207, 15.295], [8.654, 5.44, 12.583], [5.43, 6.338, 6.197], [4.28, 2.982, 5.918], [6.136, 2.469, 11.236], [6.027, 9.98, 8.572], [9.657, 0.68, 8.252], [9.769, 3.05, 11.639], [5.428, 6.012, 7.812], [2.886, 7.628, 8.048], [1.308, 4.886, 8.335], [4.656, 4.806, 13.859], [1.706, 6.533, 10.477], [9.919, 5.189, 6.541], [6.523, 0.288, 9.878], [6.139, 0.938, 14.751], [6.574, 5.019, 8.449], [10.076, 2.051, 9.046], [5.82, 3.424, 6.125], [1.689, 2.443, 10.501], [5.524, 0.994, 10.939], [5.694, 8.836, 14.262], [1.562, 4.219, 13.999], [6.456, 7.503, 5.767], [4.039, 1.211, 10.296], [10.055, 5.159, 10.329], [7.07, 8.876, 7.981], [0.72, 4.933, 12.778], [5.453, 3.918, 10.993], [6.401, 4.871, 10.049], [9.866, 4.691, 11.866], [5.284, 10.384, 13.886], [9.6, 9.717, 10.956], [3.097, 2.569, 8.158], [2.08, 8.963, 5.962], [1.762, 10.338, 6.792], [2.645, 7.499, 6.443], [8.332, 1.097, 7.442], [2.472, 10.2, 8.236], [7.482, 9.965, 5.622], [10.321, 6.966, 8.492], [2.701, 8.849, 10.51], [4.007, 6.961, 5.754], [0.656, 5.912, 9.426], [3.747, 1.898, 16.939], [2.395, 1.121, 6.038], [9.393, 10.004, 9.343], [3.991, 3.772, 10.316], [0.201, 0.15, 7.122], [9.241, 6.435, 7.37], [7.943, 5.784, 8.062], [0.106, 2.058, 10.621], [3.154, 8.936, 8.97], [2.012, 7.838, 12.916], [3.142, 2.481, 9.771], [5.884, 4.93, 5.469], [5.657, 4.298, 22.514], [5.66, 7.799, 22.508], [8.185, 0.805, 22.708], [0.626, 7.633, 20.407], [8.182, 7.803, 22.705], [4.401, 0.798, 24.092], [2.506, 2.4, 18.594], [9.651, 4.301, 24.104], [2.931, 7.796, 22.699], [5.205, 9.764, 16.884], [7.172, 6.492, 15.587], [0.41, 0.812, 22.51], [9.709, 2.574, 20.61], [1.744, 5.954, 20.91], [4.402, 4.297, 24.097], [7.181, 4.557, 16.213], [5.621, 1.204, 16.767], [5.691, 2.551, 24.471], [4.281, 7.173, 19.447], [0.406, 4.299, 22.52], [9.651, 7.802, 24.092], [5.923, 7.992, 20.253], [0.4, 4.299, 20.38], [3.251, 2.544, 24.526], [9.13, 4.23, 15.762], [9.582, 4.278, 18.696], [0.442, 9.553, 24.454], [3.678, 10.446, 14.219], [1.819, 9.549, 22.987], [0.409, 7.798, 22.51], [2.935, 0.802, 22.701], [3.252, 9.547, 24.512], [6.919, 7.723, 18.437], [5.463, 0.81, 20.373], [8.473, 6.3, 18.994], [6.958, 6.296, 20.692], [8.501, 6.057, 24.525], [9.654, 0.803, 24.095], [5.662, 0.809, 22.512], [1.815, 2.549, 23.0], [1.222, 9.551, 20.926], [5.69, 9.55, 24.459], [4.352, 7.424, 16.687], [7.067, 6.051, 22.997], [0.402, 0.862, 20.374], [8.182, 4.302, 22.717], [1.7, 2.518, 20.706], [3.252, 6.052, 24.523], [3.511, 8.573, 18.196], [7.07, 9.553, 22.996], [7.115, 4.846, 18.169], [9.872, 6.474, 17.315], [6.535, 8.19, 16.506], [1.592, 0.662, 18.681], [4.4, 7.796, 24.087], [1.814, 6.046, 22.999], [8.504, 9.552, 24.523], [0.271, 4.578, 17.012], [0.441, 6.054, 24.471], [7.067, 2.553, 23.002], [9.476, 8.178, 19.355], [6.808, 2.406, 20.818], [6.793, 9.687, 20.901], [8.344, 8.978, 16.302], [1.621, 8.071, 18.688], [1.704, 4.317, 18.729], [8.344, 9.316, 11.843], [6.432, 0.939, 18.604], [8.503, 2.551, 24.531], [5.69, 6.05, 24.464], [0.443, 2.548, 24.474], [2.931, 4.298, 22.714], [3.378, 8.074, 14.78], [1.131, 2.692, 16.904], [5.573, 4.147, 15.004], [1.958, 1.084, 15.521], [4.54, 4.766, 20.253], [10.256, 9.306, 17.514], [3.179, 4.116, 13.757], [8.108, 2.462, 19.013], [4.451, 9.685, 19.645], [5.497, 0.101, 12.279], [10.461, 0.246, 15.657], [2.214, 9.269, 16.418], [9.476, 0.501, 18.951], [7.213, 2.499, 16.674], [8.845, 1.735, 14.282], [6.727, 7.372, 12.138], [4.192, 2.235, 19.668], [9.609, 6.859, 14.586], [9.743, 5.989, 20.529], [4.523, 6.399, 13.919]]}, "structure_after_r2SCAN": {"cell_angstrom": [10.5, 10.5, 30.0], "elements": "Si Si O O O O O Si O O Si O O O Si O O O Si O O Si Si O O O O Si O O O O Si O Si O Si O Si O O O O O Si O Si Si Si O O Si Si O O O O O O Si O O O O O Si O Si Si O Si O O O O Hf O Hf Hf Hf O O O O O O Hf Hf Hf O O O Hf Hf Hf O O O O O Hf O O O O Hf Hf O O Hf O Hf O O O Hf Hf O O O Hf Hf O O Hf O Hf Hf O Hf O Hf O O O O O O O O O O O O Th O O Th Ba Th O Th O O O O O O Ba Ba O Ba O O", "tags": "00011101010000001100100100011011000111101101111110000000010110110001011022212212211211211212211211212222111122221212121212111122212211111111222211111111111111111111", "positions_angstrom": [[7.484, 8.54, 6.433], [7.099, 0.85, 6.422], [1.597, 6.34, 6.091], [1.054, 2.902, 13.997], [5.499, 4.719, 12.369], [0.119, 8.487, 11.04], [4.735, 9.194, 9.1], [1.602, 7.927, 11.295], [6.748, 2.186, 5.556], [10.409, 0.632, 11.356], [2.865, 2.581, 6.558], [6.34, 3.605, 7.666], [8.898, 7.745, 6.48], [1.711, 3.65, 6.122], [1.023, 4.974, 6.733], [5.766, 0.5, 7.322], [1.477, 5.528, 15.012], [8.626, 5.424, 12.526], [5.43, 6.338, 6.197], [4.28, 2.982, 5.918], [6.155, 2.494, 11.204], [6.027, 9.98, 8.572], [9.657, 0.68, 8.252], [9.781, 3.054, 11.604], [5.428, 6.012, 7.812], [2.886, 7.628, 8.048], [1.308, 4.886, 8.335], [4.655, 4.954, 13.768], [1.692, 6.531, 10.445], [9.919, 5.189, 6.541], [6.56, 0.329, 9.822], [6.135, 1.148, 14.526], [6.574, 5.019, 8.449], [10.076, 2.051, 9.046], [5.82, 3.424, 6.125], [1.708, 2.467, 10.49], [5.548, 1.029, 10.872], [5.692, 8.998, 14.195], [1.613, 4.402, 13.807], [6.456, 7.503, 5.767], [4.061, 1.235, 10.243], [9.998, 5.141, 10.248], [7.07, 8.876, 7.981], [0.729, 5.057, 12.592], [5.477, 3.946, 10.982], [6.422, 4.88, 10.034], [9.835, 4.7, 11.795], [5.275, 10.524, 13.764], [9.59, 9.74, 10.936], [3.097, 2.569, 8.158], [2.08, 8.963, 5.962], [1.762, 10.338, 6.792], [2.645, 7.499, 6.443], [8.332, 1.097, 7.442], [2.472, 10.2, 8.236], [7.482, 9.965, 5.622], [10.321, 6.966, 8.492], [2.69, 8.845, 10.505], [4.007, 6.961, 5.754], [0.636, 5.9, 9.416], [3.902, 2.287, 16.58], [2.395, 1.121, 6.038], [9.359, 10.01, 9.326], [4.008, 3.802, 10.313], [0.201, 0.15, 7.122], [9.241, 6.435, 7.37], [7.943, 5.784, 8.062], [0.131, 2.064, 10.605], [3.154, 8.936, 8.97], [1.855, 7.883, 12.872], [3.16, 2.513, 9.768], [5.884, 4.93, 5.469], [5.942, 4.729, 22.176], [5.944, 8.23, 22.17], [8.47, 1.236, 22.37], [0.819, 8.02, 20.118], [8.467, 8.234, 22.367], [4.685, 1.23, 23.754], [2.763, 2.876, 18.279], [9.935, 4.732, 23.766], [3.215, 8.226, 22.361], [5.296, 10.105, 16.705], [7.237, 6.784, 15.224], [0.695, 1.242, 22.172], [10.026, 2.943, 20.222], [1.976, 6.38, 20.581], [4.687, 4.728, 23.759], [7.321, 4.873, 15.944], [5.757, 1.54, 16.535], [5.975, 2.982, 24.133], [4.489, 7.604, 19.211], [0.691, 4.73, 22.182], [9.936, 8.233, 23.754], [6.152, 8.441, 19.944], [0.655, 4.723, 20.062], [3.536, 2.976, 24.188], [9.288, 4.615, 15.567], [9.763, 4.741, 18.423], [0.727, 9.984, 24.116], [3.668, 10.589, 14.017], [2.104, 9.98, 22.649], [0.693, 8.228, 22.172], [3.219, 1.233, 22.363], [3.537, 9.978, 24.174], [7.095, 8.06, 18.121], [5.739, 1.228, 20.058], [8.644, 6.653, 18.764], [7.216, 6.711, 20.374], [8.786, 6.488, 24.187], [9.939, 1.234, 23.757], [5.946, 1.24, 22.174], [2.1, 2.98, 22.662], [1.505, 9.952, 20.588], [5.975, 9.981, 24.121], [4.438, 7.743, 16.5], [7.352, 6.482, 22.659], [0.747, 1.241, 20.009], [8.467, 4.733, 22.379], [2.018, 2.951, 20.352], [3.537, 6.483, 24.185], [3.673, 8.98, 17.997], [7.354, 9.984, 22.658], [7.274, 5.173, 17.875], [10.076, 6.946, 16.964], [6.608, 8.485, 16.193], [1.974, 1.078, 18.346], [4.684, 8.227, 23.749], [2.099, 6.477, 22.661], [8.788, 9.983, 24.185], [0.45, 4.983, 16.753], [0.726, 6.484, 24.133], [7.351, 2.984, 22.664], [9.612, 8.521, 19.106], [7.1, 2.831, 20.447], [7.072, 10.116, 20.563], [8.378, 9.315, 15.912], [1.787, 8.435, 18.416], [1.921, 4.796, 18.392], [8.373, 9.365, 11.871], [6.727, 1.255, 18.298], [8.788, 2.982, 24.193], [5.975, 6.481, 24.126], [0.727, 2.98, 24.136], [3.216, 4.729, 22.376], [3.331, 8.221, 14.651], [1.25, 3.083, 16.691], [5.547, 4.41, 14.98], [2.061, 1.356, 15.389], [4.953, 5.151, 19.865], [10.307, 9.501, 17.189], [3.224, 4.199, 13.566], [8.43, 2.749, 18.644], [4.68, 10.103, 19.419], [5.521, 0.086, 12.158], [10.56, 0.533, 15.48], [2.257, 9.529, 16.157], [9.802, 0.832, 18.628], [7.401, 2.788, 16.324], [8.874, 1.849, 14.142], [6.691, 7.363, 12.246], [4.527, 2.653, 19.213], [9.751, 7.132, 14.244], [9.962, 6.368, 20.272], [4.476, 6.548, 13.701]]}, "run_times": ["melt and quench of 2 cells with the learned potential PET-MAD, 64 runs (164 atoms): 2,105 to 6,146 s each on 4 vCPUs (AMD EPYC, Intel Xeon).", "r²SCAN relaxation, 128 runs (164 atoms): 163 to 2,644 s each on 16 vCPUs (AMD EPYC, Intel Xeon).", "HSE06 single point, 4 runs (164 atoms): 470 to 730 s each on 16 vCPUs (AMD EPYC, Intel Xeon)."]}